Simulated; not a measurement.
{"formula": "Er2Ru3Ge5", "space_group": "Ibam", "property": "orbital make-up of the electronic states", "method": {"name": "r²SCAN, with Löwdin's projections of the states", "program": "our DFT code", "known_error": "In our tests on 61 crystals, our DFT code and VASP agreed within 0.05 eV on a centre and 1 point on a share nine times in ten, but another choice of orbitals often changes a share by 10 to 60% of itself, and typically moves a centre by 0.1 eV, or by 0.3 for an early metal's d and 0.7 for a metal's p."}, "notes": ["Our DFT code projects the states on free atoms' orbitals, made orthogonal by Löwdin's method, and our own script averages over energy, so counts and shares are approximate.", "A shell's centre is the mean energy of the middle 80% of its filled states, over all its element's atoms, and its marks are the means around their 10% and 90% points. Its count includes its share of the bonds, so a formally empty shell has one too.", "Energies are from the Fermi level, and states are counted down to −12 eV, or −17 for Er 5d, Ge 4s and Ge 4p. A shell may have gaps between its marks, so its centre is a mean and needn't be a level. Weight in a distant band can pull a mark far out, and the centre too.", "Densities of states are of both spins, and are converged to about 5%, except beside narrow peaks and in dips. Those at the Fermi level are averaged over about 0.1 eV, so beside a steep edge they take in its tail.", "The rest of the states lies in shells that aren't named, such as most elements' outer s, or in no orbital, as between the atoms. Most metals' empty p shells aren't projected on, so their neighbours' counts and shares take in part of that weight.", "The d shell of Er is wide enough to take in part of the neighbours' states, so its weight in the filled states and at the Fermi level can be too high.", "The remaining notes are on the crystal's structure and ground state.", "Er is calculated as trivalent, with its 4f electrons held in the core, so their moment and levels are left out. Its PAW file is pslibrary's, regenerated with an added f projector that was set by agreement with VASP."], "caution": "The crystal's structure or ground state is in some doubt; see the notes after the results.", "structure": {"cell": {"a": 9.764, "b": 12.407, "c": 5.707}, "sites": [["Er", "8j", 0.2308, 0.3596, 0], ["Ru", "4a", 0, 0, 0.25], ["Ru", "8j", 0.0915, 0.6478, 0], ["Ge", "4b", 0.5, 0, 0.25], ["Ge", "8g", 0, 0.2068, 0.25], ["Ge", "8j", 0.1758, 0.0877, 0]], "relaxed_in": "r²SCAN", "starting_structure": "a calculated one from the Materials Project"}, "values": {"filled_shells": {"Er 5d": {"electrons_per_atom": 2.1, "centre_eV": -3.03, "lower_mark_eV": -8.7, "upper_mark_eV": -0.6}, "Ru 4d": {"electrons_per_atom": 7.5, "centre_eV": -2.66, "lower_mark_eV": -5.2, "upper_mark_eV": -0.9}, "Ge 4s": {"electrons_per_atom": 1.3, "centre_eV": -9.31, "lower_mark_eV": -11.7, "upper_mark_eV": -4.9}, "Ge 4p": {"electrons_per_atom": 2.7, "centre_eV": -3.85, "lower_mark_eV": -7.7, "upper_mark_eV": -1.2}}, "states_at_the_fermi_level_per_eV_per_atom": 0.14, "mean_states_per_eV_per_atom_in_ranges_from_the_fermi_level": {"−1.5 to 0 eV": 0.58, "−0.3 to 0 eV": 0.26, "0 to 0.3 eV": 0.21, "0 to 1.5 eV": 0.38}, "shares_at_the_fermi_level_percent": {"Ru 4d": 44, "Ge 4p": 30, "Er 5d": 17, "Ge 4s": 4, "the rest": 5}, "states_at_the_fermi_level_per_eV_per_atom_of_its_element": {"Er 5d": 0.12, "Ru 4d": 0.21, "Ge 4s": 0.01, "Ge 4p": 0.087}}, "ground_state": {"method": "r²SCAN", "program": "our DFT code", "energy_above_hull_meV_per_atom": 0, "magnetic_order_without_4f_moments": "none"}, "notes_on_the_results": {"notes": ["Within 1.5 eV of the Fermi level the density of states, per eV and atom and averaged over about 0.1 eV, is highest (0.90) at −1.40 eV. Within 1.5 eV of the Fermi level it is lowest (0.14) at +0.05 eV.", "The remaining notes are on the crystal's structure and ground state.", "Learned potentials relaxed some other structures of this formula and put them higher, and DFT didn't calculate them, so one may still be lower."]}, "run_times": {"this_property": ["Our DFT code, r²SCAN single point with density of states (20 atoms, 7×7×7 k-mesh, 13×13×13 k-mesh for the density of states): 3.6 min on 16 vCPUs (Intel Xeon)."]}}